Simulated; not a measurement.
{"formula": "BaCdGeSe4", "space_group": "Ama2", "property": "band gap", "method": {"name": "HSE06, without phonons or spin–orbit coupling, but for the values that name the coupling", "program": "dft", "known_error": "In our tests on 150 semiconductors to which it gave 1 to 4 eV, HSE06 missed the measured gap by 0.3 eV on average, and was up to about 1 eV too narrow in ionic ones."}, "notes": ["In our tests on 16 gaps under 4 eV, HSE06 with the coupling was 0.2 eV narrower than measured on average, and it can be 1 eV narrower in an ionic crystal.", "Coordinates of k are in the reciprocal axes of the conventional cell."], "structure": {"cell": {"a": 11.254, "b": 10.995, "c": 6.738}, "sites": [["Ba", "4a", 0, 0, 0], ["Cd", "4b", 0.25, 0.1644, 0.4296], ["Ge", "4b", 0.25, 0.2818, 0.985], ["Se", "4b", 0.25, 0.0984, 0.7964], ["Se", "4b", 0.25, 0.4382, 0.7518], ["Se", "8c", 0.0828, 0.2702, 0.1989]], "relaxed_in": "r²SCAN+rVV10", "starting_structure": "a calculated one, made by putting other elements into a structure from the Materials Project or the Crystallography Open Database and relaxing it with the learned potential PET-OMat"}, "values": {"band_gap_eV": 2.5, "gap_type": "direct", "valence_top_at": "zone-boundary point k = (0, 1, 0)", "conduction_bottom_at": "zone-boundary point k = (0, 1, 0)", "least_direct_gap_eV": 2.5, "band_gap_with_spin_orbit_eV": 2.44}, "measured": ["Measured on BaCdGeSe4 (orthorhombic): band gap 1.77 eV."], "ground_state": {"method": "r²SCAN+rVV10", "program": "dft", "energy_above_hull_meV_per_atom": 0, "band_gap_eV": 1.93, "magnetic_order": "none"}, "notes_on_the_results": {"notes": ["The gap with spin–orbit coupling is HSE06's, less the 0.06 eV that the coupling takes from the gap in r²SCAN on this structure."]}, "run_times": {"this_property": ["HSE06 single point with band energies (14 atoms, 32 k-points, bands at 1 k-point): 40 s on 16 vCPUs (AMD EPYC).", "r²SCAN single point, 2 runs (14 atoms): 18 s (24 k-points) and 43 s (108 k-points) on 4 vCPUs (Intel Xeon).", "r²SCAN single point with band energies (14 atoms, 24 k-points, bands at 54 k-points): 23 s on 16 vCPUs (Intel Xeon).", "r²SCAN single point with band energies (14 atoms, 24 k-points, bands at 8 k-points): 30 s on 4 vCPUs (Intel Xeon).", "r²SCAN+SOC single point with band energies (14 atoms, 24 k-points, with a search for the band edges over many further k-points): 68 s on 16 vCPUs (AMD EPYC).", "Together these used 41 vCPU-minutes.", "Of these, the runs added for a study of the band edges with spin–orbit coupling (methods run: r²SCAN, r²SCAN+SOC) used 30 vCPU-minutes.", "A calculation may also rest on runs that weren't added for it."]}}